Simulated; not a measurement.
{"material": "amorphous Si₇₅Ti₁₉Zn₆ oxide", "family": "silicate glasses and oxynitrides", "design": {"base": "Si", "second": "Zn", "second_percent": 6, "third": "Ti", "third_percent": 19, "fourth": null, "fourth_percent": 0, "nitrogen": 0}, "nominal_atomic_percent": {"O": 65.99, "Si": 25.51, "Ti": 6.46, "Zn": 2.04}, "method": "One cell of this glass, which learned potentials quenched from the melt and DFT then relaxed. One cell's values scatter about the glass's. Springs kept the hot anions from pairing. So fast a quench leaves more disorder than a real glass has, and the composition may really crystallise or unmix. VASP then calculated the cells in r²SCAN+rVV10 at one k-point, without spin. A cell counts as relaxed if no force is over 0.15 eV/Å. A learned potential proposes how the ions follow a strain or a field, and directions in which it slides are pinned. That can leave one cell's modulus a fifth too high. The moduli are Voigt's averages, an upper bound. Neighbours are counted within 1.32 times the cation's usual distance to its three nearest anions, and their means are over the cations. The mean bond length averages each kind of bond's median. The formation energy is from the elements' crystals and molecules, whose runs had their own cutoff and k-meshes, with no correction. The electrons' responses are plain r²SCAN's. The spectrum is of independent electrons on a finer mesh, with the empty bands raised by HSE06's shift. Tauc's line is fitted where α is 30,000 to 200,000 per cm, and no gap is given where it ends well below the cells' lowest transitions. The index is at 633 nm, from ε∞ in a finite field, with that spectrum's dispersion.", "check_against_measurements": {"summary": "Against measurements on dense films and bulk glasses of oxides and oxynitrides, this method's mean error, and its root-mean-square error in a change, were: density 1% low and 5% (45 cases); Young's modulus 18% low and 21% (29 cases); index 1% high and 3% (34 cases); dielectric constant κ 3% low and 37% (76 cases); Tauc gap 13% low and 23% (31 cases, and 1 with no value). Over amorphous materials of all sorts, they were 1% high and 2% for 50 bond lengths, and 1% high and 13% for 53 coordination numbers. No formation energy or thermal conductivity was compared.", "properties": {"density": {"bar": "met", "least_change_taken_as_resolved": "12%"}, "Young's modulus": {"bar": "missed, with an error in a change of 21% (23% among films), against a bar of 11% and 64% for predicting no change", "least_change_taken_as_resolved": "26%"}, "refractive index": {"bar": "missed, with an error in a change of 4.1% among films, against a bar of 3.5% and 19% for predicting no change", "least_change_taken_as_resolved": "7%"}, "dielectric constant κ": {"bar": "missed, with an error in a change of 37% (45% among films), against a bar of 15% and 90% for predicting no change", "least_change_taken_as_resolved": "57%"}, "Tauc gap": {"bar": "missed, with an error in a change of 23%, against a bar of 9% and 39% for predicting no change", "least_change_taken_as_resolved": "26%"}, "mean bond length": {"bar": "missed, with an error in a change of 2.7% among films, against a bar of 2% and 22% for predicting no change", "least_change_taken_as_resolved": "4%"}, "mean coordination number": {"bar": "missed, with an error in a change of 13% (15% among films), against a bar of 10% and 69% for predicting no change", "least_change_taken_as_resolved": "17%"}}}, "atoms_in_the_cell": {"O": 66, "Si": 25, "Ti": 7, "Zn": 2}, "density_g_per_cm3": 2.68, "youngs_modulus_gpa": 82.49, "mean_coordination": 4.176, "mean_bond_length_angstrom": 1.694, "formation_energy_ev_per_atom": -2.959, "bulk_modulus_gpa": 61.364, "shear_modulus_gpa": 32.325, "failures": [], "structure_from_the_learned_potential": {"cubic_cell_side_angstrom": 11.135, "positions_angstrom": {"O": [[5.089, 0.32, 5.693], [4.91, 5.469, 5.183], [3.481, 6.846, 2.337], [10.153, 1.839, 3.937], [10.8, 3.965, 0.463], [1.202, 6.545, 8.233], [5.408, 6.833, 0.513], [8.604, 8.188, 3.373], [1.008, 3.195, 4.895], [3.828, 11.048, 2.89], [4.862, 4.957, 9.243], [1.335, 8.682, 9.802], [0.173, 10.055, 7.856], [5.822, 7.999, 2.874], [1.2, 7.03, 3.661], [4.14, 0.626, 0.725], [0.001, 9.38, 4.59], [4.095, 3.015, 5.632], [2.634, 8.969, 4.487], [5.929, 3.074, 1.522], [3.679, 4.555, 0.405], [9.672, 1.783, 10.744], [10.227, 0.206, 1.86], [2.333, 4.39, 9.153], [9.542, 0.776, 8.406], [9.034, 10.501, 6.305], [7.163, 1.438, 6.839], [9.751, 5.498, 4.495], [0.353, 4.203, 7.391], [0.426, 6.399, 10.768], [9.245, 5.633, 7.176], [6.847, 9.528, 5.051], [7.18, 5.965, 9.855], [1.69, 0.215, 0.891], [1.401, 0.617, 3.155], [2.812, 4.87, 3.975], [2.989, 6.677, 10.155], [6.3, 5.939, 7.373], [4.079, 2.395, 10.191], [2.211, 11.097, 9.329], [4.072, 1.377, 7.805], [8.179, 1.977, 2.275], [6.88, 3.86, 5.81], [8.149, 3.729, 0.273], [8.539, 10.784, 3.652], [6.838, 9.944, 7.934], [7.902, 7.033, 1.037], [5.368, 10.782, 9.817], [7.472, 6.322, 5.139], [7.798, 4.66, 2.646], [10.789, 10.602, 10.312], [8.057, 10.822, 10.219], [10.182, 6.082, 1.853], [6.83, 8.549, 10.216], [11.114, 1.0, 6.319], [0.899, 9.272, 2.289], [2.637, 0.891, 5.549], [2.719, 5.056, 6.607], [6.329, 10.509, 2.025], [2.998, 2.45, 2.06], [1.477, 5.226, 1.805], [7.036, 3.654, 8.408], [9.668, 4.069, 9.287], [4.25, 9.101, 1.129], [9.439, 7.823, 5.894], [9.16, 3.118, 6.851]], "Si": [[4.707, 7.649, 1.725], [9.025, 6.29, 5.706], [1.67, 5.037, 7.816], [0.897, 10.151, 9.329], [1.473, 7.102, 9.745], [4.787, 10.546, 1.607], [1.261, 8.649, 3.786], [6.849, 7.107, 10.949], [7.53, 2.98, 7.0], [0.181, 5.432, 0.898], [3.582, 4.543, 5.345], [2.265, 5.999, 2.976], [9.567, 3.38, 10.734], [7.499, 3.351, 1.714], [6.773, 10.035, 9.582], [6.351, 5.404, 5.85], [2.756, 0.871, 1.985], [0.601, 10.827, 1.975], [3.494, 5.126, 10.052], [9.924, 4.264, 7.726], [10.273, 11.129, 7.203], [6.366, 5.111, 8.756], [4.0, 1.494, 6.211], [9.227, 0.947, 2.945], [9.495, 0.393, 9.974]], "Ti": [[7.055, 9.293, 3.266], [8.606, 6.331, 2.568], [4.273, 2.899, 0.793], [3.887, 0.749, 9.515], [0.918, 1.504, 4.87], [9.386, 9.281, 4.851], [6.9, 10.826, 6.398]], "Zn": [[10.327, 3.723, 4.484], [3.649, 10.439, 4.769]]}}, "structure_relaxed_by_dft": {"cubic_cell_side_angstrom": 11.127, "positions_angstrom": {"O": [[5.098, 0.318, 5.676], [4.917, 5.476, 5.16], [3.462, 6.847, 2.327], [10.148, 1.83, 3.941], [10.76, 3.97, 0.486], [1.207, 6.531, 8.23], [5.404, 6.814, 0.509], [8.605, 8.201, 3.371], [1.023, 3.199, 4.885], [3.823, 11.027, 2.886], [4.869, 4.946, 9.259], [1.333, 8.679, 9.791], [0.18, 10.063, 7.845], [5.816, 7.987, 2.868], [1.19, 7.019, 3.665], [4.112, 0.622, 0.722], [0.009, 9.394, 4.572], [4.117, 3.017, 5.62], [2.642, 8.957, 4.469], [5.907, 3.071, 1.553], [3.67, 4.557, 0.427], [9.655, 1.782, 10.749], [10.201, 0.189, 1.868], [2.339, 4.377, 9.153], [9.526, 0.78, 8.402], [9.035, 10.498, 6.294], [7.17, 1.435, 6.808], [9.756, 5.481, 4.5], [0.362, 4.188, 7.393], [0.421, 6.391, 10.763], [9.241, 5.626, 7.176], [6.832, 9.503, 5.046], [7.189, 5.961, 9.84], [1.672, 0.213, 0.884], [1.392, 0.599, 3.152], [2.818, 4.865, 3.965], [2.987, 6.669, 10.156], [6.29, 5.926, 7.362], [4.072, 2.403, 10.19], [2.213, 11.103, 9.33], [4.094, 1.381, 7.798], [8.171, 1.99, 2.289], [6.896, 3.869, 5.785], [8.112, 3.721, 0.271], [8.511, 10.786, 3.67], [6.849, 9.95, 7.928], [7.897, 7.044, 1.034], [5.37, 10.791, 9.824], [7.48, 6.339, 5.136], [7.785, 4.675, 2.647], [10.782, 10.598, 10.305], [8.049, 10.809, 10.222], [10.173, 6.108, 1.866], [6.804, 8.546, 10.208], [11.112, 1.026, 6.319], [0.9, 9.25, 2.272], [2.645, 0.898, 5.537], [2.733, 5.045, 6.604], [6.321, 10.496, 2.011], [2.985, 2.439, 2.072], [1.464, 5.215, 1.808], [7.028, 3.64, 8.39], [9.654, 4.059, 9.282], [4.238, 9.088, 1.116], [9.463, 7.821, 5.889], [9.166, 3.114, 6.835]], "Si": [[4.697, 7.637, 1.714], [9.037, 6.288, 5.703], [1.68, 5.024, 7.812], [0.901, 10.15, 9.322], [1.472, 7.097, 9.741], [4.775, 10.533, 1.596], [1.264, 8.639, 3.775], [6.845, 7.101, 10.934], [7.533, 2.979, 6.977], [0.166, 5.435, 0.908], [3.592, 4.542, 5.333], [2.255, 5.992, 2.974], [9.54, 3.379, 10.734], [7.48, 3.359, 1.726], [6.768, 10.03, 9.575], [6.356, 5.41, 5.833], [2.743, 0.855, 1.986], [0.588, 10.808, 1.967], [3.495, 5.118, 10.057], [9.924, 4.256, 7.724], [10.269, 0.012, 7.196], [6.367, 5.102, 8.748], [4.014, 1.496, 6.2], [9.211, 0.947, 2.954], [9.484, 0.395, 9.973]], "Ti": [[7.044, 9.286, 3.26], [8.588, 6.345, 2.566], [4.253, 2.901, 0.811], [3.891, 0.758, 9.509], [0.932, 1.505, 4.865], [9.391, 9.274, 4.849], [6.909, 10.814, 6.38]], "Zn": [[10.314, 3.699, 4.499], [3.667, 10.412, 4.78]]}}, "run_times": ["melt and quench on the learned potential PET-MAD-S 1.6 (with VASP's single points, to correct its pressure), 6 runs (97 to 100 atoms): 5,844 to 6,441 s each on 4 vCPUs (AMD EPYC).", "r²SCAN+rVV10 relaxation in VASP, 6 runs (97 to 100 atoms): 551 to 1,264 s each on 16 vCPUs (AMD EPYC, Intel Xeon).", "r²SCAN response to a field in VASP, 4 runs (97 to 100 atoms): 991 to 2,124 s each on 16 vCPUs (AMD EPYC, Intel Xeon).", "r²SCAN+rVV10 force constants in VASP, 4 runs (97 to 100 atoms): 1,190 to 1,680 s each on 16 vCPUs (AMD EPYC).", "r²SCAN+rVV10 elastic constants in VASP, 6 runs (97 to 100 atoms): 1,952 to 2,850 s each on 16 vCPUs (AMD EPYC, Intel Xeon).", "HSE06 levels in VASP, 4 runs (97 to 100 atoms): 150 to 243 s each on 16 vCPUs (AMD EPYC, Intel Xeon).", "r²SCAN optical spectrum in VASP, 4 runs (97 to 100 atoms): 570 to 706 s each on 16 vCPUs (AMD EPYC, Intel Xeon).", "r²SCAN response to a field in VASP (again, by damped steps, as the Born charges had missed their sum rule), 3 runs (100 atoms): 1,941 to 2,427 s each on 16 vCPUs (AMD EPYC)."]}